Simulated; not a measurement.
{"formula": "(NH4)2C2O4·H2O", "space_group": "P2_12_12", "property": "effective masses", "method": {"name": "r²SCAN+rVV10 without spin–orbit coupling or phonons, as the bare bands' conductivity masses, averaged over each edge's carriers at 300 K", "program": "The DFT code and BoltzTraP2 26.3.1"}, "notes": ["A carrier's mass is the harmonic mean over directions.", "The distance to the next band is the least at one k-point, among the states within 0.1 eV of the edge.", "Coordinates of k are in the reciprocal axes of the conventional cell.", "The remaining notes are on the crystal's structure and ground state.", "In a crystal of molecules, the gap in r²SCAN+rVV10 was typically 35 to 45% narrower than by G₀W₀ in our tests."], "caution": "Some of these results are doubtful; see the notes after them.", "values": {"electron_mass_mₑ": 2.0, "electron_masses_by_direction_mₑ": {"along c": 1.7, "along a": 1.8, "along b": 2.5}, "electron_density_of_states_mass_mₑ": 1.9, "effective_density_of_conduction_states_at_300_K_per_cm3": 6.5e+19, "conduction_bottom_at": "zone-boundary point k = (0, 0, 0.5)", "distance_to_the_next_conduction_band_eV": 0.07, "hole_mass_mₑ": 7.1, "hole_masses_by_direction_mₑ": {"along a": 4.2, "along b": 9.2, "along c": 13}, "hole_density_of_states_mass_mₑ": 9.8, "effective_density_of_valence_states_at_300_K_per_cm3": 7.6e+20, "valence_top_at": "zone-boundary point k = (0, 0, 0.5)", "distance_to_the_next_valence_band_eV": 0.0}, "structure": {"cell": {"a": 7.959, "b": 10.313, "c": 3.614}, "sites": [["C", "4c", 0.0939, 0.478, 0.4308], ["H", "4c", 0.0161, 0.7348, 0.761], ["H", "4c", 0.0597, 0.8561, 0.0718], ["H", "4c", 0.0982, 0.02, 0.4806], ["H", "4c", 0.1458, 0.706, 0.1128], ["H", "4c", 0.2066, 0.8064, 0.7661], ["O", "2a", 0, 0, 0.3245], ["O", "4c", 0.1233, 0.3608, 0.5013], ["O", "4c", 0.2028, 0.5623, 0.3571], ["N", "4c", 0.1064, 0.7769, 0.9291]], "relaxed_in": "r²SCAN+rVV10", "starting_structure": "a measured one from the Crystallography Open Database"}, "ground_state": {"method": "r²SCAN+rVV10", "program": "dft", "energy_above_hull_meV_per_atom": 25, "magnetic_order": "none"}, "notes_on_the_results": {"notes": ["The remaining notes are on the crystal's structure and ground state.", "Its volume ends 6% smaller than in the measured structure from which it began. The calculation leaves out thermal and zero-point expansion."], "on_the_method": {"known_error": "We have no test on crystals of molecules or on bands as narrow as its holes', whose masses depend strongly on the functional, and whose real carriers often hop as small polarons."}}, "run_times": {"this_property": ["r²SCAN+rVV10 single point with band energies, 6 runs (38 atoms, 40 k-points): from 11 s (bands at 46 k-points) to 28 s (bands at 320 k-points) on 16 vCPUs (AMD EPYC), summing to 1.9 min.", "BoltzTraP2, band interpolation and Boltzmann transport (38 atoms, 6 bands, 554 irreducible k-points): 25 s on 4 vCPUs (AMD EPYC).", "Together these used 31 vCPU-minutes."]}}